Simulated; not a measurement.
{"formula": "Tl2Cd3PuF12", "space_group": "R-3m", "property": "orbital make-up of the electronic states", "method": {"name": "r²SCAN+U (U = 1 eV on Pu), with Löwdin's projections of the states", "program": "dft", "known_error": "We haven't tested it with a U on an f shell, and without a U another choice of orbitals often changes a share by 10 to 60% of itself, and typically moves a centre by 0.1 eV, or by 0.3 for an early metal's d and 0.7 for a metal's p."}, "notes": ["The DFT code projects the states on free atoms' orbitals, made orthogonal by Löwdin's method, and our own script averages over energy, so counts and shares are approximate.", "A shell's centre is the mean energy of the middle 80% of its filled states, over all its element's atoms, and its marks are the means around their 10% and 90% points. Its count includes its share of the bonds, so a formally empty shell has one too.", "What a shell has below the lowest energy that is counted, as in the 2s bands of N, O and F, is left out, so its count can be short.", "In our tests against measurement (in arXiv:1505.05245 and arXiv:2007.11150), r²SCAN put the d states of Zn and Cd 1.6 to 3.2 eV too high.", "Energies are from the valence-band top, and states are counted down to −12 eV, or −17 for Tl 6s and Cd 4d. A shell may have gaps between its marks, so its centre is a mean and needn't be a level. Weight in a distant band can pull a mark far out, and the centre too.", "The U lowers the filled states of the shell that it acts on and raises the empty ones, so these figures depend on its size.", "In reality the 5f states of Pu are much changed by spin–orbit coupling and by correlation, which are left out, so their figures are only a rough guide.", "The shares of the highest filled and the lowest empty state are means over any states that are degenerate with them. Those within 0.3 eV can differ, since a flatter band nearby can outweigh that state.", "The rest of the states lies in shells that aren't named, such as most elements' outer s, or in no orbital, as between the atoms. Most metals' empty p shells aren't projected on, so their neighbours' counts and shares take in part of that weight.", "The d shell of Pu is wide enough to take in part of the neighbours' states, so its weight in the filled states can be too high.", "These states are calculated without spin–orbit coupling, which would split Tl 6p.", "The remaining notes are on the crystal's structure and ground state.", "r²SCAN+U can choose the wrong magnetic order, or give one to a crystal that really has none."], "caution": "The crystal's structure or ground state is in some doubt; see the notes after the results.", "values": {"filled_shells": {"Tl 6s": {"electrons_per_atom": 1.9, "centre_eV": -2.66, "lower_mark_eV": -4.4, "upper_mark_eV": -0.8}, "Tl 6p": {"electrons_per_atom": 0.4, "centre_eV": -2.41, "lower_mark_eV": -4.6, "upper_mark_eV": -0.8}, "Cd 4d": {"electrons_per_atom": 9.9, "centre_eV": -5.42, "lower_mark_eV": -6.1, "upper_mark_eV": -2.8}, "Pu 6d": {"electrons_per_atom": 1.1, "centre_eV": -3.73, "lower_mark_eV": -4.9, "upper_mark_eV": -3.0}, "Pu 5f": {"electrons_per_atom": 4.6, "centre_eV": -1.16, "lower_mark_eV": -3.4, "upper_mark_eV": -0.1}, "F 2p": {"electrons_per_atom": 5.6, "centre_eV": -2.64, "lower_mark_eV": -4.6, "upper_mark_eV": -1.2}}, "shares_within_0.3_eV_of_the_valence_band_top_percent": {"Pu 5f": 61, "F 2p": 32, "Cd 4d": 5, "the rest": 2}, "shares_within_0.3_eV_of_the_conduction_band_bottom_percent": {"Pu 5f": 93, "F 2p": 5, "the rest": 2}, "shares_of_the_highest_filled_state_percent": {"Pu 5f": 69, "F 2p": 24, "Cd 4d": 2, "Tl 6s": 2, "the rest": 2}, "shares_of_the_lowest_empty_state_percent": {"Pu 5f": 92, "F 2p": 4, "the rest": 3}, "other_spins_edge_below_the_valence_band_top_eV": 0.19, "other_spins_edge_above_the_conduction_band_bottom_eV": 0.94, "top_and_bottom_have_opposite_spins": false}, "structure": {"cell": {"a": 7.759, "c": 21.523}, "sites": [["Tl", "6c", 0, 0, 0.4231], ["Cd", "9d", 0.5, 0, 0.5], ["Pu", "3a", 0, 0, 0], ["F", "18h", 0.1248, 0.8752, 0.937], ["F", "18h", 0.1468, 0.8532, 0.1924]], "relaxed_in": "r²SCAN+U (U = 1 eV on Pu)", "starting_structure": "a calculated one from the Alexandria database"}, "ground_state": {"method": "r²SCAN+U", "program": "dft", "energy_above_hull_meV_per_atom": 119, "magnetic_order": "ferromagnetic", "kind_of_order_is_decided_in_this_method": false}, "notes_on_the_results": {"notes": ["The remaining notes are on the crystal's structure and ground state.", "The ground state's moments on plutonium are the spins alone, without the orbital moments that spin–orbit coupling brings. The real moments on plutonium, and their order, may be quite different, or they may vanish.", "The magnetic order is undecided, since the lowest states are too close to rank with confidence. The spins lie 7.8 Å or more apart and hardly couple, so they would be paramagnetic at all but the lowest temperatures.", "The electrons with a U may settle in several states, and this is the lowest that a search found in this cell."]}, "run_times": {"this_property": ["r²SCAN+U single point with density of states (18 atoms, 4×4×4 k-mesh, 9×9×9 k-mesh for the density of states, spin-polarised): 71 s on 16 vCPUs (Intel Xeon)."]}}